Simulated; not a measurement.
{"formula": "YAu5Al2", "space_group": "Immm", "property": "Bader charges", "method": {"name": "r²SCAN, with Bader's analysis of the density", "program": "our DFT code", "known_error": "In our tests on over 100 crystals, our DFT code's and VASP's mean charges of an element differed by 0.01 e in the median, and by about 0.3 e at most, in perchlorates, where our DFT code's match a calculation with all the electrons."}, "notes": ["Sites are numbered by element in the order of the structure's list, and are given only where an element's atoms differ by 0.05 e or more.", "A Bader charge is not an oxidation state: in a salt it's usually smaller, and in an alloy it also counts how the atoms share the space.", "Our own script averages the atoms' charges, and gives any maximum of the density on a bond between two like atoms of a non-metal or metalloid to those atoms.", "Electrons between the atoms, as in an electride, count as an atom's unless the density has a maximum there.", "The values leave out spin–orbit coupling."], "structure": {"cell": {"a": 3.874, "b": 7.25, "c": 10.883}, "sites": [["Y", "2a", 0, 0, 0], ["Au", "2d", 0.5, 0, 0.5], ["Au", "8l", 0, 0.2162, 0.3651], ["Al", "4j", 0.5, 0, 0.2605]], "relaxed_in": "r²SCAN", "starting_structure": "a calculated one from the Alexandria database"}, "values": {"mean_charges_e": {"Y": 1.86, "Au": -1.12, "Al": 1.88}, "charges_of_unlike_sites_e": {"Au1": -0.73, "Au2": -1.22}, "mean_basin_volumes_Å3": {"Y": 16.1, "Au": 24.5, "Al": 7.2}}, "ground_state": {"method": "r²SCAN", "program": "our DFT code", "energy_above_hull_meV_per_atom": 101, "magnetic_order": "none"}, "run_times": {"this_property": ["Our DFT code, r²SCAN single point with Bader charges (8 atoms, 640 k-points): 53 s on 4 vCPUs (Intel Xeon)."]}}